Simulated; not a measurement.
{"series": "Scattering at the faces of PtSi (MnP type), flat and bare", "what_changes": "the face", "about": "These values are gathered from the members' own records, and the series may have further members that aren't given here. A pair of members is compared in the methods that have both. The methods disagree on it if two put it in opposite orders, each by more than any stated margin, and it's otherwise too close to tell if one is within that margin. Signs are counted likewise. A percentage is null where the mean size is within the margin. Agreement between methods doesn't show that they're right.", "quantities": [{"quantity": "drift_lost", "methods_and_checks": ["Plane-wave PAW DFT in the DFT code gave the probabilities with which the face reflects each Bloch state at the Fermi level of a half-infinite crystal into each other one. Boltzmann's equation then gave what that costs a current along the face, with the crystal's own band velocities and one mean free path for all states. Nothing is fitted. Each face is flat, and was relaxed in r²SCAN in its smallest repeat. All methods share those structures. Faces and their endings were chosen by their geometry, and not by their energies. drift_lost is 0 for a face that keeps every electron's velocity along it, and 1 for a diffuse one, and it passes 1 where electrons are turned back. One minus it is the specularity that gives a thick film the same resistivity under Fuchs' boundary condition on this crystal's own Fermi surface. That isn't the one that the free-electron formula would fit, nor the share that keeps its wavevector. The added resistivity times the thickness is for one such face on a film that is much thicker than the mean free path, and doesn't depend on that path. Both are means over the current's directions in the face, unless one is named. A point defect's cross-section is the rise in drift_lost over the flat bare face's, times the area for each defect. The atoms are frozen. Left out are roughness on scales beyond the cell, any conduction by surface states or by a covering layer itself, collisions while an electron lingers at the face, and a thin film's own quantised bands. This method missed its lab check. The main method differed from 14 measured rises in resistivity of thin single-crystal films, of 6 elemental metals, by a factor of 1.8 on average (all too low), with a guessed roughness or cover and the other face diffuse. In the one magnet it was over fourfold too low. It differed from 12 measured effects of covering or roughening a face by a factor of 2.0 on average, and on differences between one metal's covers did hardly better than predicting none. Nearly all of those measurements are from one laboratory. No compound has a firm check. Earlier calculations of scattering at faces missed too. For adsorbates in eight small cells, a cutoff of 570 eV, a thicker slab and a denser self-consistent mesh each moved drift_lost by at most 1.5%, four times the summed k-points by at most 3% (but one bare face's by 7%), and a deeper and finer relaxation by at most 6%. Cells 1.5 times as wide moved it by at most 3% for four rough faces and by +13% for an oxidised one, and raised four lone adsorbates' cross-sections by 0 to 23%. A smearing of 0.2 eV can itself change a face's reflections. Quantum wave packets, in tight-binding models fitted to DFT, were run on wide unrelaxed films 4 to 10 nm thick, with a lifetime of 15 fs. Their rise over the bulk's resistivity was the following multiple of this model's for the same finite film: 1.07 to 1.4 for rough Cu(111) and Cu(100), 1.4 to 1.6 for rough Rh(111), 1.6 to 2.4 for rough Mo(100), 0.8 to 0.9 for flat Cu(111), 1.2 to 1.3 for flat Rh(111), and 1.6 to 1.9 for flat Mo(100). On flat Cu(100) they gave a rise of 2 to 4%, where this model gives under 0.5%."], "members": [{"member": "PtSi(001), ending in Si that lies 0.66 Å above the next layer, of Pt", "r²SCAN": 0.077, "PBEsol": 0.086, "LAK": 0.069, "PBEsol+SOC": 0.084}, {"member": "PtSi(001), ending in Si that lies 0.98 Å above the next layer, of Si", "r²SCAN": 0.2, "PBEsol": 0.21, "LAK": 0.199, "PBEsol+SOC": 0.184}, {"member": "PtSi(100), ending in Si that lies 0.81 Å above the next layer, of Si", "r²SCAN": 0.226, "PBEsol": 0.205, "LAK": 0.23, "PBEsol+SOC": 0.158}, {"member": "PtSi(100), ending in Si that lies 0.96 Å above the next layer, of Pt", "r²SCAN": 0.241, "PBEsol": 0.223, "LAK": 0.254, "PBEsol+SOC": 0.181}, {"member": "PtSi(010)", "r²SCAN": 0.295, "PBEsol": 0.283, "LAK": 0.311, "PBEsol+SOC": 0.296}], "agreement": {"margin": 0.02, "all methods": {"on_each_member's_sign": {"agree": 5, "disagree": 0}, "on_each_pair's_order": {"agree": 7, "disagree": 1, "too_close_to_tell": 2}}, "PBEsol against r²SCAN": {"on_each_member's_sign": {"agree": 5, "disagree": 0}, "on_each_pair's_order": {"agree": 7, "disagree": 0, "too_close_to_tell": 3}, "mean_difference": -0.0064, "mean_absolute_difference_as_percent_of_the_mean_size": 6.7, "mean_absolute_difference_in_changes_between_members_as_percent_of_their_mean_size": 18.7}, "LAK against r²SCAN": {"on_each_member's_sign": {"agree": 5, "disagree": 0}, "on_each_pair's_order": {"agree": 9, "disagree": 0, "too_close_to_tell": 1}, "mean_difference": 0.0048, "mean_absolute_difference_as_percent_of_the_mean_size": 4.0, "mean_absolute_difference_in_changes_between_members_as_percent_of_their_mean_size": 13.0}, "PBEsol+SOC against r²SCAN": {"on_each_member's_sign": {"agree": 5, "disagree": 0}, "on_each_pair's_order": {"agree": 7, "disagree": 1, "too_close_to_tell": 2}, "mean_difference": -0.0272, "mean_absolute_difference_as_percent_of_the_mean_size": 14.6, "mean_absolute_difference_in_changes_between_members_as_percent_of_their_mean_size": 44.2}}}, {"quantity": "one face's added resistivity times the film's thickness, in µΩ cm nm", "methods_and_checks": ["Plane-wave PAW DFT in the DFT code gave the probabilities with which the face reflects each Bloch state at the Fermi level of a half-infinite crystal into each other one. Boltzmann's equation then gave what that costs a current along the face, with the crystal's own band velocities and one mean free path for all states. Nothing is fitted. Each face is flat, and was relaxed in r²SCAN in its smallest repeat. All methods share those structures. Faces and their endings were chosen by their geometry, and not by their energies. drift_lost is 0 for a face that keeps every electron's velocity along it, and 1 for a diffuse one, and it passes 1 where electrons are turned back. One minus it is the specularity that gives a thick film the same resistivity under Fuchs' boundary condition on this crystal's own Fermi surface. That isn't the one that the free-electron formula would fit, nor the share that keeps its wavevector. The added resistivity times the thickness is for one such face on a film that is much thicker than the mean free path, and doesn't depend on that path. Both are means over the current's directions in the face, unless one is named. A point defect's cross-section is the rise in drift_lost over the flat bare face's, times the area for each defect. The atoms are frozen. Left out are roughness on scales beyond the cell, any conduction by surface states or by a covering layer itself, collisions while an electron lingers at the face, and a thin film's own quantised bands. This method missed its lab check. The main method differed from 14 measured rises in resistivity of thin single-crystal films, of 6 elemental metals, by a factor of 1.8 on average (all too low), with a guessed roughness or cover and the other face diffuse. In the one magnet it was over fourfold too low. It differed from 12 measured effects of covering or roughening a face by a factor of 2.0 on average, and on differences between one metal's covers did hardly better than predicting none. Nearly all of those measurements are from one laboratory. No compound has a firm check. Earlier calculations of scattering at faces missed too. For adsorbates in eight small cells, a cutoff of 570 eV, a thicker slab and a denser self-consistent mesh each moved drift_lost by at most 1.5%, four times the summed k-points by at most 3% (but one bare face's by 7%), and a deeper and finer relaxation by at most 6%. Cells 1.5 times as wide moved it by at most 3% for four rough faces and by +13% for an oxidised one, and raised four lone adsorbates' cross-sections by 0 to 23%. A smearing of 0.2 eV can itself change a face's reflections. Quantum wave packets, in tight-binding models fitted to DFT, were run on wide unrelaxed films 4 to 10 nm thick, with a lifetime of 15 fs. Their rise over the bulk's resistivity was the following multiple of this model's for the same finite film: 1.07 to 1.4 for rough Cu(111) and Cu(100), 1.4 to 1.6 for rough Rh(111), 1.6 to 2.4 for rough Mo(100), 0.8 to 0.9 for flat Cu(111), 1.2 to 1.3 for flat Rh(111), and 1.6 to 1.9 for flat Mo(100). On flat Cu(100) they gave a rise of 2 to 4%, where this model gives under 0.5%."], "members": [{"member": "PtSi(001), ending in Si that lies 0.66 Å above the next layer, of Pt", "r²SCAN": 1.92, "PBEsol": 2.18, "LAK": 1.7, "PBEsol+SOC": 2.2}, {"member": "PtSi(001), ending in Si that lies 0.98 Å above the next layer, of Si", "r²SCAN": 4.96, "PBEsol": 5.33, "LAK": 4.9, "PBEsol+SOC": 4.85}, {"member": "PtSi(100), ending in Si that lies 0.81 Å above the next layer, of Si", "r²SCAN": 7.01, "PBEsol": 6.16, "LAK": 7.27, "PBEsol+SOC": 4.89}, {"member": "PtSi(100), ending in Si that lies 0.96 Å above the next layer, of Pt", "r²SCAN": 7.49, "PBEsol": 6.72, "LAK": 8.03, "PBEsol+SOC": 5.6}, {"member": "PtSi(010)", "r²SCAN": 8.6, "PBEsol": 8.47, "LAK": 8.92, "PBEsol+SOC": 8.21}], "agreement": {"margin": 0.3, "all methods": {"on_each_member's_sign": {"agree": 5, "disagree": 0}, "on_each_pair's_order": {"agree": 9, "disagree": 0, "too_close_to_tell": 1}}, "PBEsol against r²SCAN": {"on_each_member's_sign": {"agree": 5, "disagree": 0}, "on_each_pair's_order": {"agree": 10, "disagree": 0}, "mean_difference": -0.224, "mean_absolute_difference_as_percent_of_the_mean_size": 7.9, "mean_absolute_difference_in_changes_between_members_as_percent_of_their_mean_size": 21.8}, "LAK against r²SCAN": {"on_each_member's_sign": {"agree": 5, "disagree": 0}, "on_each_pair's_order": {"agree": 10, "disagree": 0}, "mean_difference": 0.168, "mean_absolute_difference_as_percent_of_the_mean_size": 4.7, "mean_absolute_difference_in_changes_between_members_as_percent_of_their_mean_size": 12.0}, "PBEsol+SOC against r²SCAN": {"on_each_member's_sign": {"agree": 5, "disagree": 0}, "on_each_pair's_order": {"agree": 9, "disagree": 0, "too_close_to_tell": 1}, "mean_difference": -0.846, "mean_absolute_difference_as_percent_of_the_mean_size": 16.0, "mean_absolute_difference_in_changes_between_members_as_percent_of_their_mean_size": 41.4}}}]}